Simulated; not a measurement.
{"fragment": "Ru(C6H6)(chd)", "formula": "RuC12H14", "covered_by": "CH3*, 10 in the cell, or 6.2 a nm²", "abbreviations": {"chd": "1,3-cyclohexadiene, C6H8", "C6H6": "benzene, C6H6"}, "face": "RuAl(100)", "about": "Part of a network of reactions for the thermal atomic layer deposition of RuAl on itself. The slab was cut from the crystal at rev-vdW-DF2's lattice (a = 2.993 Å), and is 8.8 Å thick, with its lowest 57% of atoms held and Al outermost. In rev-vdW-DF2 it had the lowest surface energy of 8 endings of 5 low-index faces that aren't polar, each in its smallest cell, at chemical potentials midway between those of the film's equilibria with its two neighbouring solids. In rev-vdW-DF2's tests of this slab with Cl, CO and an adatom, a finer k-mesh than the energies' moved an energy of adsorption by up to 0.02 eV (0.9%), a wider cell (where the site was the same) by 0.02 eV (0.9%), and more held layers by 0.02 eV (1.2%), where the percentages are of those energies' mean size.", "method": "Plane-wave PAW DFT in our DFT code. rev-vdW-DF2 made the structures and vibrations, from starts that learned potentials proposed, and r²SCAN+rVV10, optB88-vdW and RPBE are single points on those structures. optB88-vdW is close kin to rev-vdW-DF2, so their agreement shows little. RPBE has no dispersion, so it binds large fragments too weakly, to the slab and to each other. A star marks what is adsorbed. Energies are electronic, with no zero-point energy unless they say so. PET-MAD ran with D3 dispersion. The slab is Al72Ru54, with its lowest 72 atoms held, in a cell of 1.61 nm² by 30 Å, with a dipole correction. Its k-mesh is 2×2 shifted for structures and 3×3 for energies, which are extrapolated from a Gaussian smearing of 0.2 eV. Each energy had a search for lower electronic states. rev-vdW-DF2's also tested for a magnet, and the other methods have spin only where it found one. In a bond or a structure the slab's atoms are marked (s) and the layer's (l), and z is from the slab's highest atom under the layer alone. Atoms count as bonded within 1.22 times the sum of their covalent radii plus 0.1 Å, and hollows of different stacking aren't told apart. Wavenumbers are with the slab held still, so by the reduced mass the stretch of a bond to one of its atoms is too low, by up to about half where that atom is much the lighter. The layer is held still too, so the stretch of a heavy atom's bond to one of its light atoms can be several times too low. The layer's copies are spectators, and whatever the equation names is added to them. Every structure has that same count, which stay whole on the slab but are arranged anew, and its energy is taken against the layer alone, as its own search arranged it, which needn't be the lowest way. What is added can squeeze the spectators into the rest of a small cell, which can cost more than on a wide face at this coverage. Only a metal atom that is added, bare or in a complex, may bond to spectators, and not if one of its ligands is their like. Any other bond to one counts as another species, and so as another step. Whether such a layer would form, or last at a process's temperature, isn't tested here.", "the_layer_alone_in_rev-vdW-DF2": {"copies_by_their_bonds": {"C to 1 Al": 10}}, "known_errors": ["Against 9 binding energies of H, O and small molecules on Ru, Rh and Ir, derived from measurements, the mean absolute error was 0.33 eV (29% of the mean size) in rev-vdW-DF2, 0.49 (43%) in r²SCAN+rVV10, 0.33 (29%) in optB88-vdW and 0.29 (25%) in RPBE. In rev-vdW-DF2, all of them were too strong. RPBE's error is mostly that of NH₃ and two alkanes, which it binds too weakly or not at all. In rev-vdW-DF2, 7 differences between them of over 0.2 eV (0.61 on average) were 25% off, and 100% had the right sign. So rev-vdW-DF2 missed our pass mark (0.2 eV and 25%, with differences under 50% off and 85% right in sign). Trends between faces are barely tested. No measured case had a halogen, a precursor or a large ligand, or was on Mo or a compound.", "In all 26 whole reactions that were checked against tabulated enthalpies (of metal halides, carbonyls and RuO₄), all four methods put the way from the gaseous precursor to the film too far uphill, by a mean 1.6 to 1.9 eV a molecule (47% to 57% of the mean size). Their spread doesn't show this error, and how it's shared among the steps is unknown.", "That check is of clean faces. Among spectators only two values were checked, water's binding among O on Ru and CO's barrier to burning among O on Rh (with 0.44 of a layer, against the measured 0.5), and the mean absolute error was 0.18 eV (20% of the mean size) in rev-vdW-DF2, 0.33 (37%) in r²SCAN+rVV10, 0.18 (21%) in optB88-vdW and 0.27 (30%) in RPBE. These are too few for a pass.", "A lower arrangement may exist. A fragment that is no step's reactant has seldom had such a start.", "Of 161 random states and tops on covered faces, a search twice as long from another seed found one lower by over 0.1 eV for 29 (18%), by 1.12 eV at most, and only a higher one for 25. It found one for 1 of the 2 that had none.", "In 14 random cases with no spin in the narrower cells, VASP's r²SCAN+rVV10 gave the saddles' heights over their two ends within 0.008 eV of this program's on average (1.0% of their mean size), and 0.04 eV at worst."], "search": "The learned potential PET-MAD relaxed 56 starts, and then 32 changes to the lowest. The starts brought the free molecule down onto the layer or into a hole in it, or took its poses from the clean face, so a lower form may lie behind a barrier. Another learned potential relaxed the lowest again. DFT relaxed 6 of the proposed structures. The given state is from one that was taken from the path of a step.", "reaction": "Ru(C6H6)(chd)(g) → Ru(C6H6)(chd)*", "its_energy_eV": {"covered": {"rev-vdW-DF2": -0.78, "r²SCAN+rVV10": -0.88, "optB88-vdW": -0.99, "RPBE": 0.6, "range": "1.59 eV, 196% of their mean size (0.21 eV without RPBE)", "signs": "differ, but only by RPBE's"}, "clean": {"rev-vdW-DF2": -0.63, "r²SCAN+rVV10": -0.68, "optB88-vdW": -0.75, "RPBE": 0.21}}, "rise_from_the_clean_face_eV": {"rev-vdW-DF2": -0.14, "r²SCAN+rVV10": -0.21, "optB88-vdW": -0.24, "RPBE": 0.39, "range": "0.63 eV, 257% of their mean size (0.10 eV without RPBE)", "signs": "differ, but only by RPBE's"}, "in_rev-vdW-DF2": {"bonded": "no bond to the slab", "bonded_on_the_clean_face": "no bond to the slab", "bonds_to_the_slab_Å": "none, and the nearest contact is 2.34 Å", "own_bonds_Å": {"Ru1–C2": 2.14, "Ru1–C4": 2.14, "C2–C4": 1.43, "Ru1–C6": 2.17, "C4–C6": 1.44, "C6–C8": 1.51, "C8–C11": 1.53, "Ru1–C14": 2.16, "C2–C14": 1.44, "C11–C14": 1.51, "Ru1–C16": 2.24, "Ru1–C18": 2.22, "C16–C18": 1.43, "Ru1–C20": 2.23, "C18–C20": 1.42, "Ru1–C22": 2.25, "C20–C22": 1.42, "Ru1–C24": 2.21, "C22–C24": 1.42, "Ru1–C26": 2.24, "C16–C26": 1.41, "C24–C26": 1.43}, "bader_charge_e": 0.0, "bader_charges_e": {"Ru1": 0.64, "C2": -0.1, "C4": -0.1, "C6": -0.11, "C8": 0.05, "C11": 0.05, "C14": -0.11, "C16": -0.07, "C18": -0.09, "C20": -0.07, "C22": -0.07, "C24": -0.09, "C26": -0.08}, "work_function_eV": {"the_layer_alone": 5.01, "with_it": 4.13}, "wavenumbers_cm-1": "21 28 36 39 45 67 91 131 145 200 239 306 343 365 391 399 410 424 455 518 562 598 605 613 631 781 797 816 830 851 855 858 879 889 897 908 914 936 969 977 991 993 996 1003 1027 1052 1099 1113 1126 1127 1135 1139 1169 1227 1261 1308 1315 1351 1368 1376 1381 1419 1420 1421 1427 1478 1493 2618 2640 2839 2869 3038 3041 3072 3081 3084 3088 3089 3099 3102 3109", "to_the_nearest_spectators_Å": ["H13–H(l) 2.26", "H13–H(l) 2.28", "H10–H(l) 2.28"], "structure_Å": "Ru1 0.00 0.00 5.34; C2 -1.88 0.92 4.88; H3 -2.71 0.93 5.58; C4 -0.86 1.92 4.92; H5 -0.86 2.73 5.66; C6 0.23 1.69 4.00; H7 1.11 2.33 4.12; C8 -0.07 1.27 2.59; H9 -0.40 2.16 1.98; H10 0.87 0.92 2.11; C11 -1.13 0.17 2.56; H12 -0.73 -0.76 2.11; H13 -1.99 0.47 1.89; C14 -1.64 -0.14 3.94; H15 -2.30 -1.01 4.01; C16 0.74 -2.11 5.47; H17 0.55 -2.92 4.76; C18 -0.18 -1.87 6.53; H19 -1.06 -2.49 6.64; C20 0.04 -0.78 7.43; H21 -0.67 -0.59 8.23; C22 1.17 0.06 7.26; H23 1.33 0.91 7.93; C24 2.05 -0.16 6.16; H25 2.87 0.54 5.98; C26 1.85 -1.26 5.27; H27 2.53 -1.41 4.43; H(l) -3.73 1.85 2.29; H(l) -3.97 -0.58 2.28; H(l) 3.01 1.69 2.28"}, "run_times": ["a search for a fragment's layers with the learned potential PET-MAD (214 atoms): 13,337 s on 16 vCPUs (Intel Xeon).", "anneals by molecular dynamics, and relaxations with a learned potential, and not DFT (166 atoms): 128 s on one shared H100.", "relaxations with a learned potential, and not DFT, 2 runs (166 to 193 atoms): 1 to 6 s each on one shared H100.", "rev-vdW-DF2 relaxation of a slab in our DFT code, 10 runs (166 to 193 atoms): 156 to 4,484 s each on 16 vCPUs (AMD EPYC, Intel Xeon).", "rev-vdW-DF2 single point on a slab in our DFT code, with a search for lower electronic states, 4 runs (166 to 193 atoms): 47 to 660 s each on 16 vCPUs (AMD EPYC, Intel Xeon).", "a search for a fragment's poses with the learned potential PET-MAD (153 atoms): 1,210 s on 16 vCPUs (AMD EPYC).", "a search for a fragment's poses among spectators with the learned potential PET-MAD (193 atoms): 1,170 s on 16 vCPUs (AMD EPYC).", "r²SCAN+rVV10 single point on a slab in our DFT code, with a search for lower electronic states, 2 runs (166 to 193 atoms): 341 to 377 s each on 16 vCPUs (Intel Xeon).", "optB88-vdW single point on a slab in our DFT code, with a search for lower electronic states, 2 runs (166 to 193 atoms): 118 to 135 s each on 16 vCPUs (AMD EPYC, Intel Xeon).", "RPBE single point on a slab in our DFT code, with a search for lower electronic states, 2 runs (166 to 193 atoms): 130 to 164 s each on 16 vCPUs (Intel Xeon).", "rev-vdW-DF2 force constants of an adsorbate by finite differences in our DFT code, 5 runs (193 atoms): 985 to 1,387 s each on 16 vCPUs (AMD EPYC)."]}